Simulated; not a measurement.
{"formula": "Ba2ZnB6O12", "space_group": "P-1", "property": "electronic permittivity and Born charges", "method": {"name": "HSE06 perturbation theory, with the ions held, on the structure from r²SCAN", "program": "dft", "known_error": "In our tests of HSE06 on 19 crystals without moments, the electronic permittivity was typically 2% from the measured one, and at worst 35% too low."}, "notes": ["The indices and the reflectance, at normal incidence, hold well below the gap and above the vibrations, and the polarisability is by Clausius and Mossotti's relation. A single permittivity is a mean over directions, and the single index and the reflectance follow from the mean electronic permittivity. The principal indices are listed lowest first, and the birefringence is their spread.", "Tensors have x along a and y in the plane of a and b, and a Born tensor is that of the atom at its site's listed position, with a row for each direction of the field. An element's sites are numbered in the structure's order.", "The structure's stability wasn't tested in HSE06.", "The remaining notes are on the crystal's structure and ground state.", "The gap in r²SCAN is typically 20 to 30% too narrow, by our tests."], "structure": {"cell": {"a": 7.163, "b": 7.203, "c": 11.794, "alpha": 96.45, "beta": 94.33, "gamma": 119.74}, "sites": [["Ba", "2i", 0.1544, 0.3182, 0.4467], ["Ba", "2i", 0.2364, 0.4192, 0.7915], ["Zn", "2i", 0.3927, 0.8626, 0.086], ["B", "2i", 0.1226, 0.0488, 0.132], ["B", "2i", 0.1338, 0.8232, 0.8811], ["B", "2i", 0.2498, 0.4292, 0.1238], ["B", "2i", 0.2501, 0.9204, 0.3753], ["B", "2i", 0.3615, 0.8275, 0.6299], ["B", "2i", 0.4957, 0.2167, 0.6308], ["O", "2i", 0.0387, 0.3879, 0.1279], ["O", "2i", 0.0537, 0.8904, 0.3813], ["O", "2i", 0.0888, 0.9861, 0.8679], ["O", "2i", 0.1477, 0.8778, 0.1267], ["O", "2i", 0.1948, 0.6301, 0.6276], ["O", "2i", 0.2894, 0.2601, 0.1345], ["O", "2i", 0.2943, 0.7512, 0.3713], ["O", "2i", 0.3303, 0.0062, 0.6373], ["O", "2i", 0.3374, 0.86, 0.9054], ["O", "2i", 0.4127, 0.6174, 0.1072], ["O", "2i", 0.4266, 0.1296, 0.3756], ["O", "2i", 0.4612, 0.3799, 0.6265]], "relaxed_in": "r²SCAN", "starting_structure": "a measured one from the Crystallography Open Database"}, "values": {"electronic_permittivity": 2.69, "refractive_index": 1.64, "principal_refractive_indices": [1.561, 1.675, 1.677], "birefringence": 0.117, "reflectance_below_the_gap": 0.059, "electronic_polarisability_Å3_per_formula_unit": 22.3, "electronic_permittivity_tensor": [[2.81, 0, 0.02], [0, 2.81, -0.02], [0.02, -0.02, 2.44]], "born_charges_e": [{"site": "Ba1", "mean": 2.65, "tensor": [[2.79, 0, 0.03], [-0.01, 2.81, -0.04], [0, -0.02, 2.35]]}, {"site": "Ba2", "mean": 2.7, "tensor": [[2.74, 0.1, 0.02], [0.02, 2.69, -0.03], [0.01, -0.01, 2.68]]}, {"site": "Zn", "mean": 2.11, "tensor": [[2.2, 0.14, 0.04], [-0.19, 2.19, -0.13], [0.01, -0.19, 1.93]]}, {"site": "B1", "mean": 2.11, "tensor": [[2.54, -0.59, 0.02], [-0.3, 2.84, 0.05], [0.03, 0.13, 0.95]]}, {"site": "B2", "mean": 2.18, "tensor": [[3.08, -0.05, 0.36], [0.18, 2.27, 0.1], [0.53, 0.11, 1.17]]}, {"site": "B3", "mean": 2.11, "tensor": [[2.37, 0.14, -0.01], [0.51, 3.06, -0.23], [0.01, -0.2, 0.9]]}, {"site": "B4", "mean": 2.1, "tensor": [[3.11, 0.06, -0.01], [0.13, 2.27, -0.03], [0.01, 0, 0.93]]}, {"site": "B5", "mean": 2.09, "tensor": [[2.41, 0.31, -0.11], [0.35, 3.02, 0.02], [-0.11, -0.02, 0.83]]}, {"site": "B6", "mean": 2.09, "tensor": [[2.59, -0.47, 0], [-0.4, 2.81, -0.03], [-0.04, -0.02, 0.88]]}, {"site": "O1", "mean": -1.56, "tensor": [[-2.12, -0.55, 0], [-0.69, -1.85, -0.07], [-0.06, -0.15, -0.71]]}, {"site": "O2", "mean": -1.82, "tensor": [[-2.35, -0.29, 0.05], [-0.28, -1.67, -0.06], [0.04, -0.11, -1.44]]}, {"site": "O3", "mean": -1.57, "tensor": [[-2.42, 0.51, -0.13], [0.4, -1.53, 0.08], [-0.19, 0.14, -0.77]]}, {"site": "O4", "mean": -1.71, "tensor": [[-2.02, 0.55, 0.17], [0.47, -1.86, 0.06], [0.24, 0.06, -1.24]]}, {"site": "O5", "mean": -1.82, "tensor": [[-1.6, -0.19, -0.1], [-0.17, -2.45, 0.07], [-0.1, 0.1, -1.4]]}, {"site": "O6", "mean": -1.56, "tensor": [[-1.38, 0.24, -0.07], [0.11, -2.65, 0.02], [-0.11, -0.04, -0.67]]}, {"site": "O7", "mean": -1.6, "tensor": [[-2.48, 0.49, 0.01], [0.45, -1.58, 0.03], [0.02, 0.03, -0.75]]}, {"site": "O8", "mean": -1.6, "tensor": [[-1.39, 0.17, 0.01], [0.15, -2.65, -0.03], [0.02, -0.02, -0.76]]}, {"site": "O9", "mean": -1.79, "tensor": [[-2.32, -0.36, -0.29], [-0.35, -1.47, -0.09], [-0.33, -0.1, -1.57]]}, {"site": "O10", "mean": -1.69, "tensor": [[-1.47, -0.08, -0.11], [-0.22, -2.46, 0.22], [-0.14, 0.24, -1.13]]}, {"site": "O11", "mean": -1.6, "tensor": [[-2.22, -0.6, 0.08], [-0.63, -1.83, 0.01], [0.06, -0.02, -0.75]]}, {"site": "O12", "mean": -1.82, "tensor": [[-2.08, 0.45, 0.04], [0.45, -1.95, 0.09], [0.1, 0.08, -1.42]]}]}, "ground_state": {"method": "r²SCAN", "program": "dft", "energy_above_hull_meV_per_atom": 11, "magnetic_order": "none"}, "run_times": {"this_property": ["HSE06 single point (42 atoms, 6 k-points): 19 s on 16 vCPUs (AMD EPYC).", "HSE06 DFPT permittivity and Born charges with their ground state (42 atoms, 6 k-points, further k-points of its own for the field's response): 2.5 min on 16 vCPUs (AMD EPYC).", "Together these used 44 vCPU-minutes."]}}